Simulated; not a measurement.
{"material": "amorphous SiO₂/largely crystalline HfO₂ with an oxide layer of 50% Bi and 50% Sc, at 3.6×10¹⁴ cations/cm²", "family": "thinner and thicker dipole layers between amorphous silica and largely crystalline hafnia", "design": {"dopant": "Sc", "codopant": "Bi", "share": 50, "cations": 4}, "added_cations_1e14_per_cm2": {"Bi": 1.81, "Sc": 1.81}, "method": "Learned potentials made this structure. NEP89 quenched the two films, and PET-MAD relaxed them, and then, with every mass set to 25 u, melted the middle of the stack at 5000 K, held it at 3200 K for 4.5 ps, cooled it to 1400 K in 9 ps and then to 100 K, and relaxed it. r²SCAN at 500 eV (PAW, Γ point, dipole correction) then relaxed it for up to 12 steps, towards 0.12 eV/Å. Atoms tagged 0 stayed where the potentials put them, and those tagged 2 moved as one body. The undoped stacks' and crystalline oxides' values were calculated beforehand in the DFT code, with the same PAW files. A threshold shift is the vacuum step of a blank, which is the same stack with a layer of HfO₂, less this stack's. The blank's layer has as many cations as this one. What HSE06 adds to the blank is taken from a blank with eight. No cell was tested for whether bonds still join the silica to the hafnia.", "check_against_measurements": "At this dose the method failed its check. With La, Al and Y, mean shifts from the blank were 0.165 V off, where predicting no shift gives 0.166, though the three came out in the measured order. From the stack with no layer, which wasn't the check's zero, they were 0.05 V off. The measured values were interpolated or scaled from other doses, and the other elements and quantities are unchecked at this one. No measured shift was compared for Bi. Measured with Sc alone, in other stacks: −0.05 V for a whole film of its oxide, with fixed charge taken out (Adachi et al., ECS Transactions 11(4), 157, 2007).", "limits": "There is no silicon channel, gate metal or fixed charge, and the layer was put at the interface by hand. The potentials have no explicit long-range electrostatics. PET-MAD's energies favour large dipoles more than r²SCAN's do, so it probably exaggerates differences between layers. The slab's free faces can set its gap. The melt's height is fixed by an assumed volume for each oxide, which the added thickness mostly repeats.", "note": "This is one small glass. Its step scatters from glass to glass by 0.6 to 1.2 V, depending on the layer, so only the mean of many is a prediction. A state's shares are as the DFT code divides it among the atoms, and another division would give other shares.", "zero_of_the_shifts": "The blank only adds HfO₂ to HfO₂, which should shift nothing, yet its vacuum step lies 0.21 ± 0.05 V from that of the stack with no layer, for an unknown cause. So the zero of these shifts is unsure by about that much, and those from the blank were mostly more negative than the measured ones.", "threshold_shift_of_all_cells_V": {"mean": -0.332, "standard_error": 0.062, "cells": 126, "mean_from_the_stack_with_no_layer": -0.119}, "r2SCAN": {"vacuum_step_hafnia_less_silica_eV": -1.183, "slab_gap_eV": 3.68, "highest_filled_state_shares": {"O": 0.95, "Si": 0.03, "Hf": 0.01, "Bi": 0.0, "Sc": 0.01}, "lowest_empty_state_shares": {"O": 0.41, "Si": 0.02, "Hf": 0.09, "Bi": 0.45, "Sc": 0.03}, "threshold_shift_V": -0.089, "largest_force_left_eV_per_angstrom": 0.113, "dopants": {"Bi": {"effective_coordination_number": 3.65, "oxygen_bond_angstrom": 2.155, "share_of_its_oxygens_on_Si": 0.5, "share_of_its_oxygens_on_Hf": 0.83}, "Sc": {"effective_coordination_number": 4.54, "oxygen_bond_angstrom": 2.082, "share_of_its_oxygens_on_Si": 0.4, "share_of_its_oxygens_on_Hf": 0.8}}, "Si_O_Si_bridges": 43, "oxygens_on_one_Si": 10, "O_O_bonds": 0}, "structure_from_the_learned_potentials": {"cell_angstrom": [10.5, 10.5, 28.0], "elements": "O Si O O O Si Si Si Si O O Si O O O O Si O O O O O O Si O Si O O O O O Si O O O O Si O O Si O O Si O Si Si O O O Si Si Si Si O Si Si O Si O O O Si Si O O O O O O O O O O Hf O O O Hf Hf Hf O O O Hf O O O O Hf Hf Hf Hf O Hf Hf O O O O O Hf Hf O O O Hf Hf Hf O O O O O O O Hf O O O O O O O Hf O O Hf Hf Hf O O Hf O O O O Hf O O O O O O Hf O Bi O O Sc O O O Bi Sc", "tags": "1001110111111100000110001101011101111010101110000101000111010000011100012222111221212111111121221122212122212222111211122112121221112211221122121111111111", "positions_angstrom": [[5.485, 7.625, 11.987], [4.524, 10.298, 5.926], [1.972, 4.996, 6.472], [3.632, 0.04, 10.085], [3.7, 4.062, 17.063], [1.046, 4.682, 14.279], [3.104, 3.962, 7.042], [2.335, 7.682, 14.04], [5.387, 7.286, 10.395], [0.935, 8.344, 10.361], [6.057, 6.993, 14.656], [0.682, 8.802, 11.873], [1.739, 6.18, 14.003], [7.369, 3.878, 10.778], [4.598, 0.019, 7.564], [3.506, 0.895, 5.263], [0.924, 6.164, 6.937], [7.426, 4.479, 6.319], [9.435, 8.549, 8.636], [10.157, 7.79, 12.678], [7.933, 6.358, 12.676], [1.912, 10.171, 6.868], [0.801, 6.593, 8.506], [9.848, 1.529, 6.27], [1.965, 8.72, 12.807], [8.797, 7.365, 11.828], [3.828, 8.836, 5.702], [6.553, 3.004, 12.902], [4.62, 3.964, 6.375], [8.121, 0.976, 12.344], [1.554, 8.382, 15.326], [10.384, 7.512, 9.44], [3.237, 8.404, 8.22], [4.746, 4.307, 11.078], [8.162, 8.845, 11.509], [2.141, 4.497, 10.841], [4.038, 1.141, 11.255], [7.57, 10.186, 7.519], [0.084, 2.828, 11.73], [2.565, 8.672, 6.746], [10.39, 10.222, 11.883], [9.697, 3.078, 6.677], [5.949, 3.259, 11.404], [3.984, 6.479, 10.139], [5.448, 8.062, 13.57], [2.15, 1.126, 6.146], [9.974, 0.565, 7.583], [9.91, 5.659, 6.553], [6.497, 2.114, 6.906], [3.542, 4.914, 10.109], [7.138, 0.727, 6.336], [8.796, 10.36, 11.411], [8.919, 4.444, 7.025], [8.658, 4.427, 8.643], [4.135, 9.626, 8.849], [7.267, 4.85, 9.458], [5.336, 8.673, 9.531], [1.673, 3.228, 11.802], [6.092, 4.233, 8.521], [4.541, 0.754, 12.726], [2.488, 2.455, 7.042], [8.942, 10.105, 8.401], [6.124, 3.7, 6.978], [1.508, 7.546, 6.263], [8.492, 1.073, 5.491], [6.69, 6.337, 9.89], [8.732, 0.279, 9.853], [9.399, 6.695, 10.451], [3.309, 4.565, 8.507], [6.03, 0.002, 5.39], [0.724, 1.404, 5.413], [2.662, 2.016, 11.364], [3.57, 2.691, 20.919], [5.32, 3.808, 21.201], [0.073, 5.218, 20.719], [5.313, 5.178, 22.67], [5.365, 3.999, 19.042], [6.976, 0.028, 18.661], [7.154, 5.248, 18.586], [7.073, 1.225, 22.31], [7.07, 10.468, 20.728], [0.064, 6.925, 17.237], [1.819, 10.428, 22.682], [8.892, 3.014, 12.817], [7.067, 7.942, 20.911], [5.275, 9.216, 19.083], [1.799, 9.304, 19.001], [10.376, 9.572, 17.03], [1.917, 7.979, 17.458], [3.489, 0.199, 18.523], [0.037, 5.517, 18.713], [5.256, 2.731, 17.209], [3.558, 5.218, 20.719], [1.87, 2.852, 17.209], [8.823, 3.806, 21.203], [8.816, 5.181, 22.67], [1.755, 1.327, 18.758], [5.368, 6.523, 18.8], [8.825, 10.429, 22.68], [5.32, 10.429, 22.683], [5.317, 9.059, 21.21], [3.632, 5.41, 18.562], [3.567, 10.467, 20.726], [3.567, 6.816, 17.039], [0.072, 2.691, 20.921], [3.563, 6.47, 22.304], [1.82, 3.809, 21.207], [10.413, 0.486, 18.501], [0.072, 10.469, 20.722], [0.066, 7.943, 20.914], [5.324, 2.371, 22.73], [1.812, 7.622, 22.734], [8.958, 4.133, 18.991], [7.063, 3.89, 17.03], [0.023, 1.95, 17.01], [3.571, 1.222, 22.31], [9.988, 4.586, 13.741], [8.784, 6.624, 19.011], [6.161, 9.469, 13.877], [1.823, 2.371, 22.737], [5.318, 7.619, 22.732], [1.894, 6.543, 18.923], [3.462, 1.582, 16.929], [7.065, 6.472, 22.299], [8.909, 7.956, 15.362], [7.063, 5.217, 20.715], [5.314, 7.954, 17.397], [8.818, 9.059, 21.206], [0.072, 1.22, 22.31], [7.178, 6.695, 17.074], [7.014, 9.22, 17.163], [8.77, 8.002, 17.532], [7.074, 2.692, 20.916], [8.813, 7.621, 22.731], [5.365, 1.935, 10.648], [1.674, 4.042, 18.872], [1.816, 9.059, 21.207], [3.566, 7.942, 20.92], [6.363, 1.679, 15.828], [8.448, 1.279, 18.192], [1.817, 5.179, 22.681], [8.821, 2.372, 22.737], [8.827, 9.389, 19.096], [0.066, 6.473, 22.304], [5.364, 1.273, 18.614], [10.239, 9.473, 14.901], [8.858, 2.222, 14.564], [3.638, 9.271, 17.135], [8.402, 2.419, 16.471], [3.901, 7.908, 14.113], [1.937, 3.66, 13.357], [1.155, 4.234, 15.841], [7.892, 6.084, 14.804], [6.225, 0.938, 13.78]]}, "structure_after_r2SCAN": {"cell_angstrom": [10.5, 10.5, 28.0], "elements": "O Si O O O Si Si Si Si O O Si O O O O Si O O O O O O Si O Si O O O O O Si O O O O Si O O Si O O Si O Si Si O O O Si Si Si Si O Si Si O Si O O O Si Si O O O O O O O O O O Hf O O O Hf Hf Hf O O O Hf O O O O Hf Hf Hf Hf O Hf Hf O O O O O Hf Hf O O O Hf Hf Hf O O O O O O O Hf O O O O O O O Hf O O Hf Hf Hf O O Hf O O O O Hf O O O O O O Hf O Bi O O Sc O O O Bi Sc", "tags": "1001110111111100000110001101011101111010101110000101000111010000011100012222111221212111111121221122212122212222111211122112121221112211221122121111111111", "positions_angstrom": [[5.495, 7.549, 11.934], [4.524, 10.298, 5.926], [1.972, 4.996, 6.472], [3.618, 0.038, 10.074], [3.712, 3.773, 16.653], [1.013, 4.689, 14.255], [3.104, 3.962, 7.042], [2.356, 7.655, 13.852], [5.393, 7.269, 10.34], [0.955, 8.407, 10.232], [6.007, 7.001, 14.653], [0.744, 8.822, 11.746], [1.802, 6.128, 13.921], [7.361, 3.876, 10.762], [4.598, 0.019, 7.564], [3.506, 0.895, 5.263], [0.924, 6.164, 6.937], [7.426, 4.479, 6.319], [9.435, 8.549, 8.636], [10.227, 7.792, 12.565], [7.896, 6.374, 12.521], [1.912, 10.171, 6.868], [0.801, 6.593, 8.506], [9.848, 1.529, 6.27], [2.081, 8.637, 12.564], [8.828, 7.376, 11.759], [3.828, 8.836, 5.702], [6.552, 2.991, 12.879], [4.62, 3.964, 6.375], [8.155, 0.959, 12.332], [1.51, 8.388, 15.055], [10.391, 7.521, 9.403], [3.237, 8.404, 8.22], [4.746, 4.3, 11.063], [8.217, 8.868, 11.472], [2.149, 4.508, 10.869], [4.03, 1.124, 11.251], [7.57, 10.186, 7.519], [0.094, 2.823, 11.678], [2.565, 8.672, 6.746], [10.447, 10.237, 11.831], [9.697, 3.078, 6.677], [5.944, 3.25, 11.388], [3.988, 6.47, 10.099], [5.45, 8.036, 13.485], [2.15, 1.126, 6.146], [9.974, 0.565, 7.583], [9.91, 5.659, 6.553], [6.497, 2.114, 6.906], [3.538, 4.911, 10.104], [7.138, 0.727, 6.336], [8.847, 10.377, 11.376], [8.919, 4.444, 7.025], [8.658, 4.427, 8.643], [4.135, 9.626, 8.849], [7.269, 4.85, 9.444], [5.343, 8.678, 9.517], [1.675, 3.22, 11.802], [6.092, 4.233, 8.521], [4.509, 0.704, 12.715], [2.488, 2.455, 7.042], [8.942, 10.105, 8.401], [6.124, 3.7, 6.978], [1.508, 7.546, 6.263], [8.492, 1.073, 5.491], [6.703, 6.346, 9.834], [8.746, 0.312, 9.834], [9.43, 6.687, 10.404], [3.309, 4.565, 8.507], [6.03, 0.002, 5.39], [0.724, 1.404, 5.413], [2.672, 2.023, 11.362], [3.613, 2.348, 20.504], [5.363, 3.465, 20.785], [0.117, 4.875, 20.303], [5.357, 4.836, 22.254], [5.386, 3.698, 18.654], [7.006, -0.262, 18.244], [7.191, 4.983, 18.204], [7.116, 0.882, 21.895], [7.114, 10.125, 20.313], [0.132, 6.704, 16.873], [1.862, 10.085, 22.267], [8.911, 3.026, 12.755], [7.111, 7.599, 20.496], [5.336, 8.922, 18.667], [1.84, 9.012, 18.604], [10.308, 9.324, 16.734], [1.974, 7.698, 17.085], [3.572, -0.113, 18.144], [0.137, 5.174, 18.221], [5.286, 2.455, 16.889], [3.602, 4.876, 20.303], [1.936, 2.53, 16.904], [8.867, 3.463, 20.788], [8.86, 4.838, 22.255], [1.84, 1.035, 18.406], [5.413, 6.225, 18.329], [8.869, 10.086, 22.265], [5.364, 10.086, 22.268], [5.361, 8.716, 20.795], [3.676, 5.124, 18.152], [3.61, 10.124, 20.311], [3.586, 6.524, 16.624], [0.116, 2.348, 20.506], [3.607, 6.127, 21.889], [1.864, 3.466, 20.792], [10.47, 0.194, 18.194], [0.115, 10.126, 20.307], [0.11, 7.6, 20.499], [5.367, 2.029, 22.314], [1.856, 7.279, 22.318], [9.027, 3.759, 18.374], [7.007, 3.711, 16.638], [0.109, 1.647, 16.681], [3.615, 0.879, 21.895], [9.99, 4.668, 13.631], [8.892, 6.26, 18.651], [6.248, 9.396, 13.722], [1.866, 2.028, 22.322], [5.362, 7.276, 22.317], [1.942, 6.227, 18.524], [3.528, 1.284, 16.566], [7.109, 6.129, 21.884], [8.921, 7.651, 15.066], [7.106, 4.874, 20.299], [5.366, 7.653, 16.888], [8.862, 8.716, 20.791], [0.116, 0.877, 21.895], [7.285, 6.415, 16.75], [7.086, 8.934, 16.764], [8.842, 7.709, 17.224], [7.118, 2.35, 20.501], [8.857, 7.278, 22.316], [5.366, 1.916, 10.653], [1.77, 3.71, 18.551], [1.86, 8.716, 20.792], [3.609, 7.599, 20.504], [6.51, 1.373, 15.668], [8.541, 1.006, 17.972], [1.86, 4.836, 22.265], [8.865, 2.029, 22.322], [8.834, 9.076, 18.74], [0.11, 6.13, 21.888], [5.402, 0.992, 18.29], [10.084, 9.314, 14.643], [8.956, 2.3, 14.491], [3.706, 8.983, 16.742], [8.569, 2.354, 16.437], [3.909, 7.919, 14.007], [1.891, 3.599, 13.388], [1.006, 4.221, 15.843], [7.788, 5.848, 14.578], [6.279, 0.857, 13.665]]}, "run_times": ["melt and quench of 2 cells with the learned potential PET-MAD, 64 runs (154 atoms): 2,175 to 4,203 s each on 4 vCPUs (AMD EPYC, Intel Xeon).", "r²SCAN relaxation, 128 runs (154 atoms): 75 to 1,168 s each on 16 vCPUs (AMD EPYC, Intel Xeon).", "HSE06 single point, 4 runs (154 atoms): 345 to 671 s each on 16 vCPUs (AMD EPYC, Intel Xeon)."]}